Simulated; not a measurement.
{"conductor": "NbAs (TaAs type)", "space_group": "I4_1md (109)", "shape": "a free-standing (100) film", "atoms_in_the_bare_cut's_repeat": "Nb8As8", "nominal_thickness_nm_at_r²SCAN's_lattice": 0.69, "series": ["The (100) films of NbAs (TaAs type)", "Conductors' bare films of about 0.7 nm in thickness"], "about": "The ballistic conductance counts the channels that are open along the current, with the atoms at rest. It's the most that this perfect periodic structure could pass, with ideal contacts, and isn't a resistivity: a real line conducts far less once it's longer than a mean free path, and roughness can scatter its surface's states most.", "method": "Plane-wave PAW DFT in VASP, in r²SCAN, PBEsol, RPBE and PBEsol+SOC, at 450 eV, with the datasets As and Nb_pv, about 15 Å of vacuum and no dipole correction. The structure is r²SCAN's, and in PBEsol and RPBE it's scaled evenly to that method's own bulk volume, without being relaxed again. PBEsol+SOC adds spin–orbit coupling to PBEsol's converged potential, without further self-consistency. The self-consistent run, which gives the work function, has a Gaussian smearing of 0.06 eV, and k-points that span 60 Å or more. In its fixed potential we took the bands and their slopes at 85 k-points in r²SCAN. Our own script then continued each level linearly across its cell of that mesh, found the chemical potential at 300 K, and averaged the number of open channels over the electrons' energies. The bulk's values are calculated likewise, along the same direction, with our tests' finer mesh and shorter step, which may still leave them a few per cent too high. The nominal thickness is that of a layer that holds the conductor's atoms at the bulk's mean volume for an atom. The excess energy is at 0 K, over as much of the bulk crystal as its atoms make. 1 fΩ m² is 10⁻¹⁵ Ω m², and one quantum is 77.5 µS.", "structure_found_by": "It's a flat cut through the crystal. It keeps r²SCAN's bulk lattice along its plane, in the shortest repeat. PBEsol relaxed all its atoms, both as cut and from a shaken start with no symmetry. The shaken one ended no lower, to within 6 meV, so r²SCAN then relaxed the other. Longer repeats and other packings weren't searched, so it needn't be the lowest form, and a real film might reconstruct or break up. r²SCAN's relaxation has 0.1 eV of smearing, and k-points that span 40 Å or more. With those it also tried a start with parallel moments and one with mixed signs. Moments lowered it, but were all under 0.1 μB once it had relaxed again. r²SCAN's final run at that structure had no spin and a conductance along [010] of 0.42 per fΩ m². Another start ended 18 meV lower, with a largest moment of 0.16 μB and a conductance along [010] of 0.417 per fΩ m². We then relaxed it once more, from that other start, with the final run's settings, and with each stage taking the last one's density. It then lay 18 meV below the first of those two states. The results are all at this last structure, where the other methods start from its moments, and take a start from larger ones only if it ends over 3 meV lower. Another magnetic order may be lower still.", "tests": "Our sums gave free electrons' exact conductance within 1% in one, two and three dimensions, but they can miscount at a node or a small gap, usually upwards, unless the mesh there is very fine. Several metals' bulk conductances are within about 1% of those that a second code, our DFT code, gave by another method, and CoSi's and CuAl2's within 3%. A finer mesh moved most tested bulks' by at most about 1%. In seven films, of Cu, Ru, Mo, NiAl, MoP, CoSi and NbAs, a cutoff of 600 eV, 5 Å more vacuum, denser k-points or a finer mesh for the bands moved r²SCAN's conductance by at most 1.1%, its excess energy by 0.4% and its work function by 0.03 eV (0.7%). ", "lab_check": "The conductance hasn't been checked against measurements. The work functions missed our check, on 24 clean faces of ten elements, in films of 1.5 nm or more, against Derry, Kern and Worth's recommended values (as arXiv:1902.07811 quotes them). On average r²SCAN's were 0.28 eV (5.9%) off, PBEsol's 0.20 eV (4.2%) and RPBE's 0.41 eV (8.7%), mostly too low, where our mark was 5%. Their changes between faces were 38 to 43% off, against a mark of 35%, though about 89% had the right sign.", "doubts": ["Some of these results are doubtful; see the notes after them."], "results": {"r²SCAN": {"ballistic_conductance_along": {"[010]": {"in_quanta_of_2e2_over_h_per_nm_of_width": 3.73, "per_area_of_the_cross_section_per_fOhm_m2": 0.417, "the_bulk's_per_fOhm_m2": 0.0468, "over_the_bulk's": 8.9, "quanta_with_the_chemical_potential_shifted_by_eV": {"-0.2": 3.67, "-0.1": 3.38, "+0.1": 3.56, "+0.2": 3.01}, "percent_in_the_up_spin": 39}, "[001]": {"in_quanta_of_2e2_over_h_per_nm_of_width": 1.78, "per_area_of_the_cross_section_per_fOhm_m2": 0.199, "the_bulk's_per_fOhm_m2": 0.021, "over_the_bulk's": 9.48, "quanta_with_the_chemical_potential_shifted_by_eV": {"-0.2": 1.42, "-0.1": 1.4, "+0.1": 2.08, "+0.2": 2.37}, "percent_in_the_up_spin": 51}}, "density_of_states_at_the_chemical_potential_per_eV_and_atom_of_the_conductor": 0.547, "the_bulk's_density_of_states": 0.0445, "work_function_eV": 4.59, "excess_energy_eV_per_atom": 0.732, "excess_energy_per_nominal_surface_J_m2": 2.29, "moments_in_the_atoms'_spheres_muB": {"least": 0.0, "most": 0.16, "sum": 0.58}}, "PBEsol": {"lengths_scaled_by": 0.9915, "ballistic_conductance_along": {"[010]": {"in_quanta_of_2e2_over_h_per_nm_of_width": 4.41, "per_area_of_the_cross_section_per_fOhm_m2": 0.497, "the_bulk's_per_fOhm_m2": 0.0501, "over_the_bulk's": 9.93, "quanta_with_the_chemical_potential_shifted_by_eV": {"-0.2": 3.7, "-0.1": 4.51, "+0.1": 3.22, "+0.2": 3.23}}, "[001]": {"in_quanta_of_2e2_over_h_per_nm_of_width": 2.24, "per_area_of_the_cross_section_per_fOhm_m2": 0.252, "the_bulk's_per_fOhm_m2": 0.0226, "over_the_bulk's": 11.2, "quanta_with_the_chemical_potential_shifted_by_eV": {"-0.2": 0.918, "-0.1": 1.44, "+0.1": 2.38, "+0.2": 2.64}}}, "density_of_states_at_the_chemical_potential_per_eV_and_atom_of_the_conductor": 0.903, "the_bulk's_density_of_states": 0.0483, "work_function_eV": 4.6, "excess_energy_eV_per_atom": 0.77, "excess_energy_per_nominal_surface_J_m2": 2.45, "moments_in_the_atoms'_spheres_muB": "none"}, "RPBE": {"lengths_scaled_by": 1.0074, "ballistic_conductance_along": {"[010]": {"in_quanta_of_2e2_over_h_per_nm_of_width": 4.19, "per_area_of_the_cross_section_per_fOhm_m2": 0.465, "the_bulk's_per_fOhm_m2": 0.0495, "over_the_bulk's": 9.4, "quanta_with_the_chemical_potential_shifted_by_eV": {"-0.2": 3.6, "-0.1": 4.1, "+0.1": 3.09, "+0.2": 3.13}, "percent_in_the_up_spin": 43}, "[001]": {"in_quanta_of_2e2_over_h_per_nm_of_width": 2.06, "per_area_of_the_cross_section_per_fOhm_m2": 0.228, "the_bulk's_per_fOhm_m2": 0.0224, "over_the_bulk's": 10.2, "quanta_with_the_chemical_potential_shifted_by_eV": {"-0.2": 1.02, "-0.1": 1.38, "+0.1": 2.21, "+0.2": 2.46}, "percent_in_the_up_spin": 51}}, "density_of_states_at_the_chemical_potential_per_eV_and_atom_of_the_conductor": 0.877, "the_bulk's_density_of_states": 0.0529, "work_function_eV": 4.4, "excess_energy_eV_per_atom": 0.631, "excess_energy_per_nominal_surface_J_m2": 1.95, "moments_in_the_atoms'_spheres_muB": {"least": 0.0, "most": 0.06, "sum": 0.28}}, "PBEsol+SOC": {"lengths_scaled_by": 0.9915, "ballistic_conductance_along": {"[010]": {"in_quanta_of_2e2_over_h_per_nm_of_width": 4.1, "per_area_of_the_cross_section_per_fOhm_m2": 0.461, "the_bulk's_per_fOhm_m2": 0.0419, "over_the_bulk's": 11.0, "quanta_with_the_chemical_potential_shifted_by_eV": {"-0.2": 3.7, "-0.1": 4.42, "+0.1": 3.07, "+0.2": 3.11}}, "[001]": {"in_quanta_of_2e2_over_h_per_nm_of_width": 2.03, "per_area_of_the_cross_section_per_fOhm_m2": 0.229, "the_bulk's_per_fOhm_m2": 0.0199, "over_the_bulk's": 11.5, "quanta_with_the_chemical_potential_shifted_by_eV": {"-0.2": 0.82, "-0.1": 1.35, "+0.1": 2.3, "+0.2": 2.48}}}, "density_of_states_at_the_chemical_potential_per_eV_and_atom_of_the_conductor": 0.877, "the_bulk's_density_of_states": 0.0473}}, "agreement_on_the_conductance_per_area": {"[010]": {"range_across_methods_as_percent_of_their_mean": 18, "it_is": "above the bulk's in every method"}, "[001]": {"range_across_methods_as_percent_of_their_mean": 23, "it_is": "above the bulk's in every method"}}, "inside_the_film": {"about": "In r²SCAN. The shares of the conductance along [010] weigh each state by its projections on the atoms' spheres, which favour d orbitals.", "layers": 4, "spacings_of_the_top_layers_in_the_bulk_and_here_A": [[1.735, 1.629], [1.735, 1.824], [1.735, 1.629]], "percent_of_the_conductance_by_layer_from_the_top": [["Nb2As2", 29.2], ["Nb2As2", 20.8], ["Nb2As2", 20.8], ["Nb2As2", 29.2]]}, "structure_in_r²SCAN": {"repeat_A": [[3.4692, 0.0, 0.0], [0.0, 11.7848, 0.0]], "currents'_directions": {"[010]": [1.0, 0.0, 0.0], "[001]": [0.0, -1.0, 0.0]}, "atoms_A": [["As", 0.0, 9.95, 7.317], ["As", 1.735, 1.242, 7.424], ["Nb", 0.0, 3.159, 7.777], ["Nb", 1.735, 5.481, 7.72], ["As", 1.735, 3.861, 9.589], ["As", 0.0, 6.749, 9.189], ["Nb", 1.735, 8.805, 8.941], ["Nb", 0.0, 0.068, 9.033], ["As", 0.0, 9.753, 10.611], ["As", 1.735, 0.856, 11.011], ["Nb", 0.0, 2.913, 11.259], ["Nb", 1.735, 5.96, 11.167], ["As", 1.735, 4.057, 12.883], ["As", 0.0, 7.134, 12.776], ["Nb", 1.735, 9.052, 12.423], ["Nb", 0.0, -0.412, 12.48]], "their_moments_muB": [0.0, 0.02, 0.02, 0.16, 0.0, 0.01, 0.05, 0.03, 0.0, 0.01, 0.05, 0.03, 0.0, 0.02, 0.02, 0.16]}, "notes_on_the_results": {"doubts": ["It has moments in r²SCAN, unlike the bulk in these runs. r²SCAN tends to overestimate a metal's moments, so they may be too large or spurious.", "The methods differ by over half on the largest moment, which is part of their spread.", "In r²SCAN two starts ended in different states of the spins, and this is the lowest that we found."]}, "run_times": ["r²SCAN relaxation of a bulk crystal, in VASP, 2 runs (4 atoms): 49 to 277 s each on 16 vCPUs (AMD EPYC).", "r²SCAN bands of a bulk crystal, in VASP (4 atoms): 8,225 s on 32 vCPUs (AMD EPYC).", "PBEsol relaxation of a bulk crystal, in VASP, 2 runs (4 atoms): 22 to 97 s each on 16 vCPUs (AMD EPYC, Intel Xeon).", "PBEsol bands of a bulk crystal, in VASP (4 atoms): 2,937 s on 32 vCPUs (AMD EPYC).", "RPBE relaxation of a bulk crystal, in VASP, 2 runs (4 atoms): 27 to 112 s each on 16 vCPUs (AMD EPYC, Intel Xeon).", "RPBE bands of a bulk crystal, in VASP (4 atoms): 5,113 s on 32 vCPUs (AMD EPYC).", "PBEsol bands with spin–orbit coupling of a bulk crystal, in VASP (4 atoms): 16,429 s on 32 vCPUs (AMD EPYC).", "PBEsol relaxation of a film, in VASP, 2 runs (16 atoms): 850 to 1,255 s each on 32 vCPUs (AMD EPYC, Intel Xeon).", "r²SCAN relaxation of a film, in VASP, 2 runs (16 atoms): 475 to 903 s each on 32 vCPUs (AMD EPYC, Intel Xeon).", "r²SCAN single point of a film, in VASP, 4 runs (16 atoms): 478 to 2,748 s each on 32 vCPUs (AMD EPYC, Intel Xeon).", "r²SCAN bands of a film, in VASP, 2 runs (16 atoms): 1,419 to 3,963 s each on 32 vCPUs (AMD EPYC, Intel Xeon).", "r²SCAN single point of a bulk crystal, in VASP (4 atoms): 173 s on 16 vCPUs (Intel Xeon).", "PBEsol bands of a film, in VASP, 2 runs (16 atoms): 578 to 1,543 s each on 32 vCPUs (Intel Xeon).", "PBEsol single point of a bulk crystal, in VASP (4 atoms): 72 s on 16 vCPUs (AMD EPYC).", "RPBE bands of a film, in VASP, 2 runs (16 atoms): 942 to 1,329 s each on 32 vCPUs (Intel Xeon).", "RPBE single point of a bulk crystal, in VASP (4 atoms): 56 s on 16 vCPUs (Intel Xeon).", "PBEsol bands with spin–orbit coupling of a film, in VASP, 2 runs (16 atoms): 2,067 to 4,945 s each on 32 vCPUs (AMD EPYC, Intel Xeon).", "r²SCAN relaxation and then bands of a film, in VASP (16 atoms): 7,942 s on 32 vCPUs (AMD EPYC).", "PBEsol single point of a film, in VASP (16 atoms): 422 s on 32 vCPUs (AMD EPYC).", "RPBE single point of a film, in VASP (16 atoms): 563 s on 32 vCPUs (AMD EPYC)."]}